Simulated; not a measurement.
{"formula": "Rb2BeGeO4", "space_group": "Fddd", "property": "relaxed structure and formation energy", "method": {"name": "r²SCAN", "program": "dft", "known_error": "On oxides and halides in our tests, it missed measured formation enthalpies by 0.07 eV per atom and volumes by 1% on average. Its competing phases and elements may have used any of our builds. Put on one zero, their energies agreed within 0.13 meV per atom in nine of ten, but about one magnetic run in fifty ended in another state."}, "notes": ["A learned potential took the relaxation's first steps, and DFT finished it. No distortion of lower symmetry was looked for, except any that an order of spins or orbitals brings, so the crystal may be unstable against one.", "The hull is built from a list of measured and predicted phases of these elements, in the same method. Most of those were relaxed by a learned potential and then loosely by DFT, which in a few left the potential's cell as it was.", "The formation energy is relative to bcc Rb, hcp Be, diamond Ge and O₂ molecules.", "Our list of phases has no other structure of this formula, so none was compared.", "The gap in r²SCAN is typically 20 to 30% too narrow, by our tests."], "values": {"formation_energy_eV_per_atom": -2.092, "energy_above_hull_meV_per_atom": 74, "cohesive_energy_eV_per_atom": 4.66, "band_gap_eV": 4.37, "gap_is_direct": true, "least_direct_gap_eV": 4.37, "density_g_per_cm3": 3.88, "volume_Å3_per_atom": 16.95, "magnetic_order": "none", "dimensions_of_bonding": 3, "is_polar": false, "nearest_neighbours_Å": {"Be–O": 1.67, "Ge–O": 1.76, "Rb–O": 2.97}, "neighbours": {"Rb": "8 O at 2.97 to 3.19 Å", "Be": "4 O at 1.67 Å [BeO₄ tetrahedron, angles 99 to 117°]", "Ge": "4 O at 1.76 Å [GeO₄ tetrahedron, angles 91 to 121°]", "O": "1 Be at 1.67 Å, 1 Ge at 1.76 Å and 4 Rb at 2.97 to 3.19 Å"}, "shortest_distances_of_other_pairs_Å": {"Be–Ge": 2.32, "Rb–Be": 3.47, "Rb–Ge": 3.5, "Rb–Rb": 3.67}, "lowest_mixture_of_other_formulas": [{"formula": "Rb2GeO3", "space_group": "Pnma", "share_of_atoms": 0.75, "formation_energy_eV_per_atom": -1.896, "structure_is_by_analogy": true}, {"formula": "BeO", "space_group": "P6_3mc", "share_of_atoms": 0.25, "formation_energy_eV_per_atom": -2.978, "structure_is_from": "the Materials Project"}], "energy_above_that_mixture_meV_per_atom": 74}, "structure": {"origin_choice": 2, "cell": {"a": 4.634, "b": 11.635, "c": 20.122}, "sites": [["Rb", "16g", 0.125, 0.125, 0.2977], ["Be", "8a", 0.125, 0.125, 0.125], ["Ge", "8b", 0.125, 0.125, 0.625], ["O", "32h", 0.1094, 0.2961, 0.4182]], "relaxed_in": "r²SCAN", "before_relaxation": {"source": "a calculated one from the Alexandria database", "space_group": "Fddd", "origin_choice": 2, "cell": {"a": 4.691, "b": 11.927, "c": 20.477}, "sites": [["Rb", "16g", 0.125, 0.125, 0.2973], ["Be", "8a", 0.125, 0.125, 0.125], ["Ge", "8b", 0.125, 0.125, 0.625], ["O", "32h", 0.1085, 0.2972, 0.4178]]}}, "notes_on_the_results": {"notes": ["Through its 4 O, Be shares edges with 2 Ge. Through its 4 O, Ge shares edges with 2 Be. That count leaves out Rb.", "The Rb₂GeO₃ in the mixture lies 2 meV per atom below a measured form, which is in space group P2_1/c (COD 7222595).", "No moments survive from a start with parallel spins.", "The band gap is direct, at Γ."]}, "run_times": {"relaxation_and_ground_state": ["The learned potential PET-MAD, first guess at the structure, which DFT may not use (16 atoms): 13 s on 4 vCPUs (AMD EPYC).", "r²SCAN single point, 2 runs (16 atoms): 22 s (48 k-points, spin-polarised) and 26 s (160 k-points) on 4 vCPUs (Intel Xeon).", "r²SCAN relaxation (16 atoms, 48 k-points, 5 steps): 20 s on 4 vCPUs (Intel Xeon).", "r²SCAN single point with band energies (16 atoms, 48 k-points, bands at 71 k-points): 11 s on 16 vCPUs (Intel Xeon).", "r²SCAN single point with band energies (16 atoms, 48 k-points, bands at 4 k-points): 12 s on 4 vCPUs (Intel Xeon).", "Together these used 9.1 vCPU-minutes."]}}